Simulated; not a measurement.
{"reaction": "Ti(C5Me5)(NMe2)3 → Ti(C5Me5)H(NMe2)2 + MeN=CH2", "what": "β-Hydride elimination from NMe2 in tris(dimethylamido)(pentamethylcyclopentadienyl)titanium, in the gas", "ligands": {"C5Me5": "pentamethylcyclopentadienyl", "NMe2": "dimethylamido"}, "about": "Each species is calculated as one uncharged molecule in vacuum, in its lowest form found, whatever its form in a real solid, liquid or vapour. Molecules are chosen to fill series, and some have never been made.", "series": ["β-Hydride elimination from X in Ti(C5Me5)X3, in the gas", "β-Hydride elimination from NMe2 in Ti(NMe2)3Z, in the gas"], "method": {"program": "The DFT code, in Gaussian basis sets, with all electrons and scalar relativity (X2C).", "structures": "Shapes, conformers and spins were searched with the learned potential OrbMol-v2. The lowest few of each spin were then relaxed in PBE0-D3(BJ), which also gave the harmonic vibrations. That used x2c-TZVPPall on C and H, and the energies' basis on other atoms.", "energies": "Single points on those structures, each with a search for lower electronic states, in x2c-TZVPPall (quadruple zeta from K on) with added diffuse functions, and with no counterpoise correction. Open shells are unrestricted, and so is a singlet where that lowers it. Each species has the spin that is lowest in ωB97M-V, which is the main method. ωB97M(2) is a double hybrid.", "thermal_terms": "An ideal gas at 1 bar, of rigid rotors with PBE0-D3(BJ)'s unscaled harmonic vibrations. The entropy of modes under about 100 cm⁻¹ is damped by Grimme's formula. Only one conformer counts, so entropies and free energies of floppy molecules are rough. All the methods share these terms, and the spin–orbit shift.", "charges_and_bond_orders": "Intrinsic charges and spin populations come from the DFT code's own form of intrinsic atomic orbitals, and bond orders are Wiberg–Mayer indices in similar orbitals.", "spin_orbit_coupling": "Only degenerate radicals' first-order lowering is counted, from their PBE0 orbitals, or for a free atom from the DFT code's built-in PBE atom."}, "check_against_measurements": "This kind of step is unchecked, as the check had no such case. On 16 measured enthalpies of reductive elimination (of H2, CH4, SiH4 or a halogen, mostly from groups 13 and 14), ωB97M-V is off by a mean of 11 kJ/mol (3.7%), and passes the marks that were set beforehand.", "check_of_the_search": "Of 139 random reactions that were searched again, with 2.5 times the effort and other random starts, 0 of 263 species and 2 of 32 saddles came out over 4 kJ/mol lower. The largest fall in a barrier was 41 kJ/mol (13%). The reaction enthalpies moved by a mean of 0.1 kJ/mol (0.04%). That leaves out 1 whose repeat hadn't ended.", "products_less_reactants": {"enthalpy_at_298_K_kJ_per_mol": {"ωB97M-V": 154.1, "PBE0-D3(BJ)": 166.3, "r²SCAN-D4": 167.6, "ωB97M(2)": 162.5}, "agreement": "The 4 values agree on its sign. They span 13 kJ/mol, or 9% of ωB97M-V's.", "its_parts_kJ_per_mol": {"ωB97M-V electronic energy": 172.0, "spin–orbit shift": 0.0, "PBE0-D3(BJ) zero-point energy": -19.1, "heating to 298 K": 1.2}, "PBE0-D3(BJ)_entropy_at_298_K_J_per_mol_K": 186, "ωB97M-V_Gibbs_energy_at_1_bar_kJ_per_mol": {"298 K": 99, "500 K": 60, "700 K": 23}, "D3(BJ)_dispersion's_part_of_PBE0's_value_kJ_per_mol": 30.0}, "barrier": {"path": "One step, in the reactant's spin, in which a hydrogen moves from the ligand's β carbon to the centre, through a four-membered ring. No other mechanism was searched, and one may be faster.", "search": "It's the lowest found in 40 tries with the learned potential OrbMol-v2, refined in PBE0-D3(BJ). Only the potential's own saddle, which lies close by, was followed downhill to both sides.", "check_against_measurements": "This reaction counts as unchecked, as the check had too few cases like it. A check on 9 measured activation energies (of β-hydride elimination from alkyls of B, Al and Ga, and of the decay of SiH4, Si2H6 and GeH4) missed its marks, as only 5 gave a saddle in PBE0. With ωB97M-V added for such saddles, 9 of the same cases give one, and ωB97M-V is off by a mean of 10 kJ/mol (6.3%), and most on Si2H6, whose saddle lies under its products. Its changes between like molecules are 83% off, and too few are clear for a verdict.", "from_the_separate_reactants_to_the_saddle_without_tunnelling": {"enthalpy_at_298_K_kJ_per_mol": {"ωB97M-V": 200.4, "PBE0-D3(BJ)": 206.2, "r²SCAN-D4": 202.8, "ωB97M(2)": 204.4}, "agreement": "The 4 values agree on its sign. They span 6 kJ/mol, or 3% of ωB97M-V's.", "its_parts_kJ_per_mol": {"ωB97M-V electronic energy": 213.9, "spin–orbit shift": 0.0, "PBE0-D3(BJ) zero-point energy": -11.0, "heating to 298 K": -2.5}, "PBE0-D3(BJ)_entropy_at_298_K_J_per_mol_K": -18, "ωB97M-V_Gibbs_energy_at_1_bar_kJ_per_mol": {"298 K": 206, "500 K": 209, "700 K": 211}, "D3(BJ)_dispersion's_part_of_PBE0's_value_kJ_per_mol": -2.6}, "saddle_in_PBE0-D3(BJ)": {"imaginary_wavenumber_cm⁻¹": 148, "breaking": [{"bond": "C–H", "length_Å": 1.979, "order": 0.15}, {"bond": "Ti–N", "length_Å": 2.717, "order": 0.18}], "forming": [{"bond": "Ti–H", "length_Å": 1.729, "order": 0.62}], "moving_hydrogen's_intrinsic_charge_e": -0.26, "centre's_intrinsic_charge_e": 1.23, "atoms_Å": "Ti 0.000 0.000 0.000; C 0.737 -3.075 1.547; C 0.191 -2.408 0.331; C -1.185 -2.148 0.133; C -2.262 -2.570 1.071; C -1.354 -1.592 -1.158; C -2.645 -1.239 -1.813; C -0.080 -1.527 -1.769; C 0.196 -1.162 -3.186; C 0.879 -2.027 -0.850; C 2.317 -2.251 -1.184; H 0.558 -2.477 2.443; H 0.248 -4.042 1.699; H 1.806 -3.265 1.468; H -2.351 -3.661 1.065; H -2.043 -2.261 2.094; H -3.234 -2.171 0.781; H -3.033 -2.084 -2.392; H -3.405 -0.960 -1.083; H -2.526 -0.400 -2.499; H 1.220 -0.817 -3.321; H 0.055 -2.031 -3.839; H -0.469 -0.376 -3.540; H 2.846 -1.323 -1.412; H 2.400 -2.896 -2.063; H 2.850 -2.741 -0.371; C 2.762 -0.256 1.418; N 1.618 0.477 0.957; C 1.789 1.879 1.264; H 2.937 -0.102 2.495; H 3.683 0.070 0.909; H 2.647 -1.321 1.255; H 2.650 2.299 0.723; H 0.909 2.458 0.978; H 1.977 2.045 2.334; C -1.931 0.482 1.974; N -0.955 -0.119 2.541; C -0.155 0.635 3.474; H -1.535 0.792 0.060; H -2.151 1.543 2.138; H -2.690 -0.095 1.462; H 0.894 0.366 3.371; H -0.468 0.362 4.486; H -0.260 1.722 3.364; C 1.533 1.689 -1.889; N 0.237 1.403 -1.321; C -0.771 2.110 -2.068; H 1.580 1.428 -2.957; H 1.762 2.764 -1.823; H 2.320 1.142 -1.372; H -0.782 1.822 -3.132; H -1.760 1.932 -1.653; H -0.579 3.195 -2.048"}}, "rates": {"method": "Transition-state theory for this one path, with no tunnelling or recrossing. It's capped where the step or its reverse would outrun the collisions of hard spheres 5 Å across. It's the forward rate alone, in the high-pressure limit, so a small molecule at a reactor's pressure can be far slower, and a surface far faster. The rates aren't checked against measurements, and an error of 10 kJ/mol changes one 8-fold at 300 °C. The methods share their entropies, whose error can be tenfold too, and isn't in the spread.", "200 °C": {"log10_of_the_rate_per_s": {"ωB97M-V": -10.0, "PBE0-D3(BJ)": -10.6, "r²SCAN-D4": -10.3, "ωB97M(2)": -10.4}, "spread_across_methods_in_powers_of_ten": 0.6, "in_ωB97M-V": {"set_by": "the saddle", "ΔH_kJ_per_mol": 200, "log10_of_the_prefactor_of_exp(−ΔH/RT)_per_s": 12.0}}, "300 °C": {"log10_of_the_rate_per_s": {"ωB97M-V": -6.0, "PBE0-D3(BJ)": -6.6, "r²SCAN-D4": -6.2, "ωB97M(2)": -6.4}, "spread_across_methods_in_powers_of_ten": 0.5, "in_ωB97M-V": {"set_by": "the saddle", "ΔH_kJ_per_mol": 199, "log10_of_the_prefactor_of_exp(−ΔH/RT)_per_s": 12.1}}, "400 °C": {"log10_of_the_rate_per_s": {"ωB97M-V": -3.2, "PBE0-D3(BJ)": -3.7, "r²SCAN-D4": -3.4, "ωB97M(2)": -3.5}, "spread_across_methods_in_powers_of_ten": 0.5, "in_ωB97M-V": {"set_by": "the saddle", "ΔH_kJ_per_mol": 199, "log10_of_the_prefactor_of_exp(−ΔH/RT)_per_s": 12.2}}}, "species": [{"species": "Ti(C5Me5)(NMe2)3", "name": "tris(dimethylamido)(pentamethylcyclopentadienyl)titanium", "formula": "C16H33N3Ti", "spin": "singlet", "starts_relaxed": {"by the learned potential": 32, "by DFT, until clearly higher": 1}, "in_PBE0-D3(BJ)": {"bonds_to_the_centre": [{"ligand": "C5Me5", "count": 1, "binds": "by 5 of its 5 possible donor atoms", "distances_Å": {"Ti–C": [2.387, 2.413, 2.422, 2.448, 2.459]}, "sum_of_those_bonds'_orders": 0.99, "ligand's_intrinsic_charge_e": -0.35}, {"ligand": "NMe2", "count": 3, "distances_Å": {"Ti–N": 1.924}, "bond_order": 0.97, "relaxed_force_constant_N_per_m": 274, "ligand's_intrinsic_charge_e": -0.3}], "angles_degrees": {"C5Me5–Ti–N": [115, 118, 119], "N–Ti–N": [100, 101, 102]}, "centre's_charge_e": {"intrinsic": 1.3, "Bader": 2.04}, "dipole_moment_D": 0.92, "highest_filled_level_eV": -5.13, "orbital_gap_eV": 4.41, "zero_point_energy_kJ_per_mol": 1231.6, "entropy_at_298_K_J_per_mol_K": 723, "strongest_harmonic_infrared_bands_[cm⁻¹,km/mol]": [[991, 305], [2957, 308], [2969, 462], [2989, 200], [3037, 164]], "atoms_Å": "Ti 0.000 0.000 0.000; C 0.751 -3.116 1.500; C 0.211 -2.421 0.294; C -1.163 -2.121 0.126; C -2.214 -2.437 1.132; C -1.338 -1.592 -1.172; C -2.616 -1.203 -1.837; C -0.074 -1.586 -1.817; C 0.138 -1.257 -3.254; C 0.882 -2.103 -0.919; C 2.311 -2.366 -1.265; H 0.768 -2.477 2.387; H 0.131 -3.983 1.742; H 1.765 -3.482 1.339; H -2.328 -3.520 1.236; H -1.965 -2.038 2.117; H -3.184 -2.034 0.847; H -2.839 -1.884 -2.665; H -3.461 -1.241 -1.150; H -2.566 -0.195 -2.256; H 1.187 -1.074 -3.482; H -0.195 -2.086 -3.888; H -0.427 -0.373 -3.549; H 2.889 -1.448 -1.394; H 2.378 -2.930 -2.198; H 2.809 -2.955 -0.495; C 2.769 -0.469 1.376; N 1.695 0.325 0.851; C 2.009 1.726 1.055; H 2.895 -0.303 2.458; H 3.729 -0.204 0.907; H 2.602 -1.528 1.222; H 2.929 2.008 0.524; H 1.203 2.371 0.711; H 2.179 1.938 2.121; C -2.622 0.799 1.138; N -1.206 0.656 1.345; C -0.859 0.995 2.701; H -2.907 0.534 0.120; H -2.940 1.839 1.304; H -3.210 0.176 1.828; H 0.208 0.874 2.870; H -1.392 0.357 3.423; H -1.133 2.035 2.937; C 1.065 1.622 -2.205; N -0.022 1.448 -1.279; C -0.900 2.583 -1.301; H 0.721 1.728 -3.245; H 1.642 2.529 -1.967; H 1.757 0.779 -2.165; H -1.341 2.739 -2.299; H -1.715 2.469 -0.589; H -0.365 3.514 -1.047"}}, {"species": "Ti(C5Me5)H(NMe2)2", "name": "bis(dimethylamido)hydrido(pentamethylcyclopentadienyl)titanium", "formula": "C14H28N2Ti", "spin": "singlet", "starts_relaxed": {"by the learned potential": 32, "by DFT, until clearly higher": 1}, "in_PBE0-D3(BJ)": {"bonds_to_the_centre": [{"ligand": "C5Me5", "count": 1, "binds": "by 5 of its 5 possible donor atoms", "distances_Å": {"Ti–C": [2.353, 2.353, 2.378, 2.385, 2.408]}, "sum_of_those_bonds'_orders": 1.1, "ligand's_intrinsic_charge_e": -0.29}, {"ligand": "H", "count": 1, "distances_Å": {"Ti–H": 1.718}, "bond_order": 0.79, "relaxed_force_constant_N_per_m": 154, "ligand's_intrinsic_charge_e": -0.32}, {"ligand": "NMe2", "count": 1, "distances_Å": {"Ti–N": 1.914}, "bond_order": 0.97, "relaxed_force_constant_N_per_m": 289, "ligand's_intrinsic_charge_e": -0.3}, {"ligand": "NMe2", "count": 1, "distances_Å": {"Ti–N": 1.892}, "bond_order": 1.0, "relaxed_force_constant_N_per_m": 304, "ligand's_intrinsic_charge_e": -0.27}], "angles_degrees": {"C5Me5–Ti–H": [103], "C5Me5–Ti–N": [117, 124], "H–Ti–N": [100, 107], "N–Ti–N": [104]}, "centre's_charge_e": {"intrinsic": 1.18, "Bader": 1.94}, "dipole_moment_D": 1.57, "highest_filled_level_eV": -5.7, "orbital_gap_eV": 4.94, "zero_point_energy_kJ_per_mol": 1033.4, "entropy_at_298_K_J_per_mol_K": 649, "strongest_harmonic_infrared_bands_[cm⁻¹,km/mol]": [[1001, 139], [1657, 239], [2967, 313], [2974, 161], [3001, 138]], "atoms_Å": "Ti 0.000 0.000 0.000; C -3.120 -0.555 -1.450; C -2.180 0.467 -0.909; C -1.226 1.158 -1.687; C -1.014 0.990 -3.152; C -0.604 2.134 -0.860; C 0.401 3.125 -1.338; C -1.139 2.012 0.438; C -0.857 2.870 1.624; C -2.105 0.966 0.417; C -2.970 0.611 1.581; H -3.763 -0.110 -2.214; H -3.769 -0.964 -0.677; H -2.593 -1.391 -1.915; H -1.734 1.589 -3.721; H -0.012 1.299 -3.444; H -1.139 -0.050 -3.456; H 0.814 3.711 -0.518; H 1.229 2.639 -1.859; H -0.058 3.826 -2.040; H -0.765 2.277 2.535; H -1.668 3.589 1.780; H 0.065 3.437 1.505; H -3.523 1.489 1.927; H -3.705 -0.150 1.321; H -2.395 0.238 2.432; H 1.017 -0.035 -1.384; C 1.520 -0.460 2.537; N 1.315 0.331 1.351; C 2.201 1.465 1.331; H 0.847 -1.317 2.554; H 1.337 0.130 3.448; H 2.554 -0.829 2.600; H 2.067 2.054 0.424; H 2.051 2.123 2.199; H 3.251 1.139 1.351; C -1.680 -2.570 0.721; N -0.554 -1.778 0.331; C 0.621 -2.595 0.097; H -2.534 -1.943 0.960; H -1.980 -3.276 -0.067; H -1.446 -3.170 1.613; H 1.478 -1.974 -0.190; H 0.903 -3.161 0.996; H 0.460 -3.309 -0.721"}}, {"species": "MeN=CH2", "name": "N-methylmethanimine", "formula": "C2H5N", "smiles": "C=NC", "spin": "singlet"}], "run_times": ["search over shapes, conformers and spins, with the learned potential OrbMol-v2, 3 runs (8 to 53 atoms): 23 to 567 s each on 4 vCPUs (AMD EPYC, Intel Xeon).", "PBE0-D3(BJ) relaxations and vibrations, in the DFT code (53 atoms): 731 s on 32 vCPUs (AMD EPYC).", "single points in four functionals, with PBE0's charges and bond orders, in the DFT code, 2 runs (53 atoms): 457 to 466 s each on 32 vCPUs (AMD EPYC).", "PBE0-D3(BJ) relaxations and vibrations, in the DFT code (45 atoms): 1,088 s on 16 vCPUs (AMD EPYC).", "single points in four functionals, with PBE0's charges and bond orders, in the DFT code (45 atoms): 531 s on 16 vCPUs (AMD EPYC).", "PBE0-D3(BJ) relaxations and vibrations, in the DFT code (8 atoms): 34 s on 4 vCPUs (AMD EPYC).", "single points in four functionals, with PBE0's charges and bond orders, in the DFT code (8 atoms): 23 s on 4 vCPUs (AMD EPYC).", "search for the saddle point, with the learned potential OrbMol-v2 (53 atoms): 3,626 s on 4 vCPUs (AMD EPYC).", "PBE0-D3(BJ) saddle search and vibrations, in the DFT code (53 atoms): 481 s on 32 vCPUs (AMD EPYC)."]}